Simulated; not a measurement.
{"formula": "Ag2CoV2S6", "space_group": "C2/m", "property": "electric field gradients and quadrupole couplings", "method": {"name": "r²SCAN", "program": "dft", "known_error": "In our tests on 74 crystals, none a known magnet or with a U, 83 quadrupole couplings lay typically 10% from the measured ones, but small ones can be far off, and in four salts with nearly degenerate d orbitals Fe's Mössbauer splittings were mostly 1.6 to 3 times too large."}, "notes": ["The gradients are for atoms at rest. Vzz is the tensor's principal value of largest size. A coupling is the size of eQVzz/h, for the isotope's tabulated quadrupole moment Q (Stone, IAEA, INDC(NDS)-0833, 2021). A site's number counts its element's sites in the structure's order.", "The gradients are those of the magnetic state, whose order, uneven filling of the orbitals or slight distortion can give a site a gradient or an asymmetry that the structure's symmetry forbids. Where it makes a site's atoms differ, the largest is given. An NQR line leaves out the hyperfine field of that order, which would split it.", "The remaining notes are on the crystal's structure and ground state.", "r²SCAN can choose the wrong magnetic order, or give one to a crystal that really has none."], "caution": "Some of these results are doubtful; see the notes after them.", "values": {"sites": {"Ag1": {"Vzz_1e21_V_per_m2": -20.0, "asymmetry": 0.04}, "Ag2": {"Vzz_1e21_V_per_m2": -21.0, "asymmetry": 0.02}, "Co": {"Vzz_1e21_V_per_m2": 3.0, "asymmetry": 0.4, "isotope": "59Co", "quadrupole_coupling_size_MHz": 30.5, "highest_NQR_line_MHz": 6.43}, "V": {"Vzz_1e21_V_per_m2": -5.53, "asymmetry": 0.92, "Vzz_axis": "towards a neighbouring S", "isotope": "51V", "quadrupole_coupling_size_MHz": 6.95, "highest_NQR_line_MHz": 1.35}, "S1": {"Vzz_1e21_V_per_m2": 8.21, "asymmetry": 0.29, "isotope": "33S", "quadrupole_coupling_size_MHz": 13.8, "highest_NQR_line_MHz": 6.99}, "S2": {"Vzz_1e21_V_per_m2": 8.33, "asymmetry": 0.38, "isotope": "33S", "quadrupole_coupling_size_MHz": 14.0, "highest_NQR_line_MHz": 7.15}, "S3": {"Vzz_1e21_V_per_m2": 5.32, "asymmetry": 0.9, "isotope": "33S", "quadrupole_coupling_size_MHz": 8.92, "highest_NQR_line_MHz": 5.03}, "S4": {"Vzz_1e21_V_per_m2": -5.07, "asymmetry": 0.75, "isotope": "33S", "quadrupole_coupling_size_MHz": 8.52, "highest_NQR_line_MHz": 4.64}}}, "structure": {"cell": {"a": 14.745, "b": 10.121, "c": 5.845, "beta": 102.93}, "sites": [["Ag", "4g", 0, 0.159, 0], ["Ag", "4h", 0, 0.3503, 0.5], ["Co", "4i", 0.2488, 0, 0.274], ["V", "8j", 0.2464, 0.1435, 0.7427], ["S", "4i", 0.1429, 0, 0.518], ["S", "4i", 0.3421, 0, 0.0011], ["S", "8j", 0.1618, 0.3344, 0.5363], ["S", "8j", 0.165, 0.1633, 0.055]], "relaxed_in": "r²SCAN", "starting_structure": "a calculated one from the Alexandria database"}, "ground_state": {"method": "r²SCAN", "program": "dft", "energy_above_hull_meV_per_atom": 45, "magnetic_order": "ferromagnetic", "kind_of_order_is_decided_in_this_method": false}, "notes_on_the_results": {"notes": ["By Löwdin's projections, V's d orbitals hold 3.67 electrons, and dxy + dx²−y² − (dxz + dyz)/2 − dz² is −0.36, with z along the axis of Vzz. These counts move charge from anions to cations, so they compare only between sites with like neighbours, and to about 0.03 electron. A positive imbalance makes Vzz more positive, but uneven p orbitals, which aren't counted, often outweigh it.", "Where the asymmetry is near 1, Vzz's sign and axis say little.", "The remaining notes are on the crystal's structure and ground state.", "The crystal's relaxation began in space group C2/m with 11 atoms in the primitive cell, and didn't keep that symmetry.", "The magnetic order is undecided, since an order that lay near or below parallel spins in rougher runs has no final run on this structure.", "Without a U, the gap in r²SCAN of a compound with moments on an open d shell can be several times too narrow."]}, "run_times": {"this_property": ["r²SCAN single point with electric field gradients (44 atoms, 60 k-points, spin-polarised): 3.9 min on 16 vCPUs (Intel Xeon).", "r²SCAN single point (44 atoms, 60 k-points, spin-polarised): 4.4 min on 16 vCPUs (Intel Xeon).", "Together these used 2.2 vCPU-hours."]}}